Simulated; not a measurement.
{"formula": "RbAgYCl6", "space_group": "C2", "property": "electric field gradients and quadrupole couplings", "method": {"name": "r²SCAN+rVV10", "program": "dft", "known_error": "In our tests on 74 crystals, none a known magnet or with a U, 83 quadrupole couplings lay typically 10% from the measured ones, but small ones can be far off, and in four salts with nearly degenerate d orbitals Fe's Mössbauer splittings were mostly 1.6 to 3 times too large."}, "notes": ["The gradients are for atoms at rest. Vzz is the tensor's principal value of largest size. A coupling is the size of eQVzz/h, for the isotope's tabulated quadrupole moment Q (Stone, IAEA, INDC(NDS)-0833, 2021). A site's number counts its element's sites in the structure's order.", "The gradients are those of the magnetic state, whose order, uneven filling of the orbitals or slight distortion can give a site a gradient or an asymmetry that the structure's symmetry forbids. Where it makes a site's atoms differ, the largest is given. An NQR line leaves out the hyperfine field of that order, which would split it.", "The remaining notes are on the crystal's structure and ground state.", "Without a U, the gap in r²SCAN+rVV10 of a compound with moments on an open d shell can be several times too narrow.", "r²SCAN+rVV10 can choose the wrong magnetic order, or give one to a crystal that really has none."], "caution": "Some of these results are doubtful; see the notes after them.", "structure": {"cell": {"a": 7.082, "b": 11.212, "c": 7.099, "beta": 94.46}, "sites": [["Rb", "2a", 0, 0, 0], ["Ag", "2b", 0, 0.3153, 0.5], ["Y", "2b", 0, 0.6617, 0.5], ["Cl", "4c", 0.124, 0.4749, 0.7139], ["Cl", "4c", 0.1815, 0.7952, 0.7456], ["Cl", "4c", 0.1865, 0.163, 0.6877]], "relaxed_in": "r²SCAN+rVV10", "starting_structure": "a calculated one from the Alexandria database"}, "values": {"sites": {"Rb": {"Vzz_1e21_V_per_m2": -1.67, "asymmetry": 0.15, "isotope": "87Rb", "quadrupole_coupling_size_MHz": 5.38, "highest_NQR_line_MHz": 2.7}, "Ag": {"Vzz_1e21_V_per_m2": -9.49, "asymmetry": 0.03}, "Y": {"Vzz_1e21_V_per_m2": -4.34, "asymmetry": 0.4}, "Cl1": {"Vzz_1e21_V_per_m2": 12.2, "asymmetry": 0.48, "Vzz_axis": "towards a neighbouring Ag", "isotope": "35Cl", "quadrupole_coupling_size_MHz": 24.1, "highest_NQR_line_MHz": 12.5}, "Cl2": {"Vzz_1e21_V_per_m2": 1.96, "asymmetry": 0.97, "Vzz_axis": "at 13° to its shortest bond (to Y)", "isotope": "35Cl", "quadrupole_coupling_size_MHz": 3.87, "highest_NQR_line_MHz": 2.22}, "Cl3": {"Vzz_1e21_V_per_m2": 11.4, "asymmetry": 0.7, "Vzz_axis": "towards a neighbouring Ag", "isotope": "35Cl", "quadrupole_coupling_size_MHz": 22.5, "highest_NQR_line_MHz": 12.1}}}, "ground_state": {"method": "r²SCAN+rVV10", "program": "dft", "energy_above_hull_meV_per_atom": 71, "magnetic_order": "antiferromagnetic", "kind_of_order_is_decided_in_this_method": false}, "notes_on_the_results": {"notes": ["By Löwdin's projections, Cl1's p orbital along the axis of Vzz holds 1.71 electrons, and the two across it 1.89 each on average; Cl2's p orbital along the axis of Vzz holds 1.82 electrons, and the two across it 1.88 each on average; Cl3's p orbital along the axis of Vzz holds 1.73 electrons, and the two across it 1.89 each on average. These counts move charge from anions to cations, so they compare only between sites with like neighbours, and to about 0.03 electron. In our tests an imbalance of under 0.2 electron followed the gradient poorly.", "Where the asymmetry is near 1, Vzz's sign and axis say little.", "The remaining notes are on the crystal's structure and ground state.", "The magnetic order is undecided, since the lowest states are too close to rank with confidence.", "The gap depends on the order: in r²SCAN+rVV10 and on the same k-points, another state, with a net moment of 1.0 μB per formula unit, has a gap that is 0.06 eV narrower."]}, "run_times": {"this_property": ["r²SCAN+rVV10 single point with electric field gradients (18 atoms, 64 k-points, spin-polarised): 59 s on 16 vCPUs (Intel Xeon).", "r²SCAN+rVV10 single point (18 atoms, 64 k-points, spin-polarised): 25 s on 16 vCPUs (AMD EPYC).", "Together these used 22 vCPU-minutes."]}}